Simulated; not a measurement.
{"formula": "Ba2Gd2Si4O13", "space_group": "C2/c", "property": "band gap and magnetic moments under pressure", "method": {"name": "r²SCAN, from cells of slightly less and more volume with the shape and atoms relaxed, at 0 K", "program": "dft", "known_error": "In our tests of r²SCAN on nine mostly stiff crystals without moments, the gap's dE/d ln V was on average 1.0 eV from the measured one and its dE/dP 7 meV per GPa, though a soft crystal's error per GPa can be many times that, and those tests say nothing of a magnet's slopes."}, "notes": ["The remaining notes are on the crystal's structure and ground state.", "The gap in r²SCAN is typically 20 to 30% too narrow, by our tests.", "r²SCAN can choose the wrong magnetic order, or give one to a crystal that really has none."], "caution": "The crystal's structure or ground state is in some doubt; see the notes after the results.", "values": {"gap_slope_with_pressure_meV_per_GPa": 44.3, "gap_slope_with_log_volume_eV": -3.89, "least_direct_gap_slope_with_log_volume_eV": -4.01, "log_moment_slope_with_log_volume": 0.0, "hydrostatic_bulk_modulus_GPa": 87.9}, "structure": {"cell": {"a": 12.919, "b": 5.228, "c": 17.552, "beta": 104.08}, "sites": [["Ba", "8f", 0.1627, 0.0036, 0.3331], ["Gd", "8f", 0.1144, 0.0108, 0.5845], ["Si", "8f", 0.0623, 0.4541, 0.1836], ["Si", "8f", 0.1186, 0.4667, 0.9566], ["O", "4e", 0, 0.3549, 0.25], ["O", "8f", 0.0188, 0.3566, 0.4004], ["O", "8f", 0.071, 0.178, 0.9622], ["O", "8f", 0.0813, 0.2445, 0.6892], ["O", "8f", 0.1572, 0.4006, 0.5411], ["O", "8f", 0.1647, 0.2727, 0.1932], ["O", "8f", 0.2063, 0.4579, 0.9043]], "relaxed_in": "r²SCAN", "starting_structure": "a measured one from the Crystallography Open Database"}, "ground_state": {"method": "r²SCAN", "program": "dft", "energy_above_hull_meV_per_atom": 0, "band_gap_eV": 4.98, "magnetic_order": "antiferromagnetic", "kind_of_order_is_decided_in_this_method": false}, "notes_on_the_results": {"notes": ["With 2% less and more volume (steps of 0.02 in ln V), and the shape and atoms relaxed, in the same magnetic order, the pressure changes by +1.86 and −1.66 GPa, which is a bulk modulus of 87.9 GPa. Each 1% of volume changes a by 0.33%, b by 0.37% and c by 0.26%, and the angles too.", "The r²SCAN gap changes by +79 meV when squeezed and by −76 meV when stretched, so dE/d ln V is −3.89 eV and dE/dP is 44.3 meV per GPa.", "The least direct gap changes by +82 meV when squeezed and by −79 meV when stretched, so its dE/d ln V is −4.01 eV and its dE/dP is 45.6 meV per GPa.", "The integral of the spin density's size, which is 0.67 μB per atom, changes by −0.01% when squeezed and by +0.01% when stretched, so d ln m/d ln V is 0.00.", "The remaining notes are on the crystal's structure and ground state.", "The magnetic order is undecided, since the lowest states are too close to rank with confidence."]}, "run_times": {"this_property": ["r²SCAN relaxation in a fixed cell, 7 runs (42 atoms, 80 k-points, spin-polarised): from 2.9 min (3 steps) to 5.0 min (6 steps) on 16 vCPUs (AMD EPYC), summing to 29 min.", "r²SCAN single point with band energies, 3 runs (42 atoms, 80 k-points, bands at 33 k-points, spin-polarised): 75 s to 1.9 min each on 16 vCPUs (AMD EPYC), summing to 4.9 min.", "Together these used 8.9 vCPU-hours."]}}